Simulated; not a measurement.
{"formula": "RbSn2Br5", "space_group": "I4/mcm", "property": "the band gap in LAK, TASK, mTASK or HLE17, semilocal stand-ins for a hybrid", "method": {"name": "a meta-GGA made for gaps, starting from the crystal as relaxed in r²SCAN+rVV10", "program": "VASP 6.6.1", "settings": {"functional": "LAK"}, "run_in": "LAK", "in_general": "Each meta-GGA is self-consistent on the ground state's structure and magnetic order, without spin–orbit coupling. Against measured gaps, our mean signed errors for s–p semiconductors and for insulators over 4.5 eV were: TASK +0.1 and −0.5 eV, mTASK +0.4 and +0.5, LAK −0.2 and −2.4, HLE17 −0.3 and −1.7, and r²SCAN −0.6 and −2.5. All were low for oxides with empty d shells, and TASK averaged −0.7 in oxides and fluorides. VASP gives the levels, and our own scripts find the band edges. Any check in GPAW calls Libxc through a wrapper of our own for LAK and HLE17, and makes some of its PAW files afresh."}, "structure": {"cell": {"a": 8.355, "c": 14.604}, "sites": [["Rb", "4a", 0, 0, 0.25], ["Sn", "8h", 0.1777, 0.6777, 0], ["Br", "4c", 0, 0, 0], ["Br", "16l", 0.1605, 0.6605, 0.364]], "relaxed_in": "r²SCAN+rVV10", "starting_structure": "a calculated one from the Materials Project"}, "values": {"band_gap_in_LAK_in_eV": 2.8, "excess_of_the_least_direct_gap_over_the_band_gap_in_LAK_in_eV": 0.22}, "notes_on_the_results": {"notes": ["Band gap in LAK, by VASP, on the structure that r²SCAN+rVV10 gave: 2.80 eV, indirect, from a point near k = (0.3, 0.3, 1) to the zone-boundary point k = (0, 0, 1). The least direct gap is 3.02 eV, at a point near k = (0.05, 0.04, 1). Here k is in the reciprocal axes of the conventional cell.", "Band gap in r²SCAN+rVV10 itself, by our DFT code in the ground state: 2.54 eV, indirect, from a point near k = (0.3, 0.3, 1) to the zone-boundary point k = (0, 0, 1)."]}, "run_times": {"this_calculation": ["VASP, LAK ground state and band-edge search (16 atoms, 16 k-points): 11 min on 16 vCPUs (AMD EPYC)."]}}